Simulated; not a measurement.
{"formula": "ReB2", "space_group": "P6_3/mmc", "property": "relaxed structure and ground state", "method": {"name": "r²SCAN", "program": "ABINIT 10.8.3", "in_general": "The crystal is relaxed with density functional theory in ABINIT, a plane-wave PAW code, using r²SCAN, a meta-GGA functional, with spin. DFT starts from a learned potential's guess (PET-MAD or PET-OMat) where that lies near the starting structure, and from the starting structure too where the guess goes far. A few collinear magnetic orders are tried wherever a moment survives, and the relaxation keeps the starting symmetry unless such an order lowers it. All this is at 0 K, for perfectly ordered crystals, without zero-point energy, spin–orbit coupling, a Hubbard U or long-range dispersion forces. ABINIT's PAW files are the JTH set, which was made with PBE."}, "values": {"volume_Å3_per_atom": 9.07, "density_g_per_cm3": 12.68, "formation_energy_eV_per_atom": -0.46, "band_gap_eV": 0.0, "magnetic_order": "none"}, "structure": {"cell": {"a": 2.902, "c": 7.462}, "sites": [["Re", "2c", "1/3", "2/3", 0.25], ["B", "4f", "1/3", "2/3", 0.5482]], "relaxed_in": "r²SCAN", "starting_structure": "a measured one from the Crystallography Open Database", "before_relaxation": {"space_group": "P6_3/mmc", "cell": {"a": 2.9, "c": 7.478}, "sites": [["Re", "2c", "1/3", "2/3", 0.25], ["B", "4f", "1/3", "2/3", 0.548]]}}, "measured": ["Measured at an unlisted temperature: a = 2.900 Å and c = 7.478 Å (Acta Crystallographica, 1962; COD 2310090). The relaxed volume is 0.1% smaller. In the measured cell, the relaxed fractional coordinates put every atom within 0.01 Å of its measured place."], "notes_on_the_results": {"notes": ["Relaxed ReB₂: space group P6_3/mmc, 6 atoms in the primitive cell, 9.07 Å³ per atom, 12.68 g/cm³", "Neighbours: Re has 8 B (2 at 2.22 and 6 at 2.25 Å) and 6 Re at 2.90 Å. B has 3 B at 1.82 Å and 4 Re (1 at 2.22 and 3 at 2.25 Å).", "Formation energy: −0.460 eV per atom, from hcp Re (space group P6_3/mmc) and α-rhombohedral B (space group R-3m).", "Magnetism: no moments. No lower state came from starting with parallel spins.", "Band gap (r²SCAN): none, so it is a metal. The density of states at the Fermi level, averaged over about 0.1 eV, is 0.20 per eV per atom."]}, "run_times": {"this_calculation": ["ABINIT, r²SCAN single point, 4 runs (6 atoms): from 34 s (605 k-points, light settings) to 1.9 min (605 k-points, spin-polarised, light settings) on 16 vCPUs (AMD EPYC), summing to 4.3 min.", "The learned potential PET-OMat, finite-difference Hessian to precondition DFT's relaxation (6 atoms): 10 s on 4 vCPUs (AMD EPYC).", "ABINIT, r²SCAN relaxation (6 atoms, 400 k-points, 2 steps): 1.7 min on 16 vCPUs (AMD EPYC).", "ABINIT, r²SCAN single point with band energies (6 atoms, 1,176 k-points, bands at 162 k-points): 2.5 min on 16 vCPUs (AMD EPYC).", "Together these used 2.3 vCPU-hours."]}}